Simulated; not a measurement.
{"formula": "RbScO2", "space_group": "R-3m", "property": "band gap under pressure", "method": {"name": "r²SCAN, from cells of slightly less and more volume with the shape and atoms relaxed, at 0 K", "program": "dft", "known_error": "In our tests of r²SCAN on nine mostly stiff crystals without moments, the gap's dE/d ln V was on average 1.0 eV from the measured one and its dE/dP 7 meV per GPa, though a soft crystal's error per GPa can be many times that."}, "notes": ["The remaining notes are on the crystal's structure and ground state.", "The gap in r²SCAN is typically 20 to 30% too narrow, by our tests."], "caution": "Some of these results are doubtful; see the notes after them.", "values": {"gap_slope_with_pressure_meV_per_GPa": 9.7, "gap_slope_with_log_volume_eV": -1.03, "least_direct_gap_slope_with_log_volume_eV": -0.88, "hydrostatic_bulk_modulus_GPa": 106}, "structure": {"cell": {"a": 3.25, "c": 19.21}, "sites": [["Rb", "3a", 0, 0, 0], ["Sc", "3b", 0, 0, 0.5], ["O", "6c", 0, 0, 0.2226]], "relaxed_in": "r²SCAN", "starting_structure": "a calculated one from the Materials Project"}, "ground_state": {"method": "r²SCAN", "program": "dft", "energy_above_hull_meV_per_atom": 0, "band_gap_eV": 3.84, "magnetic_order": "none"}, "notes_on_the_results": {"notes": ["With 2% less and more volume (steps of 0.02 in ln V), and the shape and atoms relaxed, the pressure changes by +2.22 and −2.03 GPa, which is a bulk modulus of 106 GPa. Each 1% of volume changes a by 0.31% and c by 0.37%.", "The r²SCAN gap changes by +20 meV when squeezed and by −22 meV when stretched, so dE/d ln V is −1.03 eV and dE/dP is 9.7 meV per GPa.", "The least direct gap changes by +16 meV when squeezed and by −20 meV when stretched, so its dE/d ln V is −0.88 eV and its dE/dP is 8.3 meV per GPa.", "A slope of under 1 eV in the volume is within the method's error, so even its sign is unsure."]}, "run_times": {"this_property": ["r²SCAN relaxation in a fixed cell, 5 runs (4 atoms, 722 k-points): from 7 s (1 step) to 10 s (2 steps) on 4 vCPUs (AMD EPYC), summing to 44 s.", "r²SCAN single point with band energies, 3 runs (4 atoms, 196 k-points, bands at 60 k-points): 4 to 6 s each on 4 vCPUs (AMD EPYC), summing to 16 s.", "Together these used 4.0 vCPU-minutes."]}}